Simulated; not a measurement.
{"formula": "RhPd2PtGe2", "space_group": "Pmc2_1", "property": "Bader charges", "method": {"name": "r²SCAN, with Bader's analysis of the density", "program": "our DFT code", "known_error": "In our tests on over 100 crystals, our DFT code's and VASP's mean charges of an element differed by 0.01 e in the median, and by about 0.3 e at most, in perchlorates, where our DFT code's match a calculation with all the electrons."}, "notes": ["Sites are numbered by element in the order of the structure's list, and are given only where an element's atoms differ by 0.05 e or more.", "A Bader charge is not an oxidation state: in a salt it's usually smaller, and in an alloy it also counts how the atoms share the space.", "Our own script averages the atoms' charges, and gives any maximum of the density on a bond between two like atoms of a non-metal or metalloid to those atoms.", "Electrons between the atoms, as in an electride, count as an atom's unless the density has a maximum there.", "The values leave out spin–orbit coupling."], "structure": {"cell": {"a": 3.937, "b": 7.654, "c": 5.925}, "sites": [["Rh", "2a", 0, 0.0723, 0], ["Pd", "2a", 0, 0.3228, 0.3819], ["Pd", "2b", 0.5, 0.427, 0.0695], ["Pt", "2b", 0.5, 0.1834, 0.6759], ["Ge", "2a", 0, 0.36, 0.8029], ["Ge", "2b", 0.5, 0.1284, 0.2622]], "relaxed_in": "r²SCAN", "starting_structure": "a calculated one from the Alexandria database"}, "values": {"mean_charges_e": {"Rh": -0.15, "Pd": -0.18, "Pt": -0.65, "Ge": 0.58}, "charges_of_unlike_sites_e": {"Pd1": -0.24, "Pd2": -0.12}, "mean_basin_volumes_Å3": {"Rh": 15.9, "Pd": 15.6, "Pt": 17.8, "Ge": 12.1}}, "ground_state": {"method": "r²SCAN", "program": "our DFT code", "energy_above_hull_meV_per_atom": 20, "magnetic_order": "none"}, "run_times": {"this_property": ["Our DFT code, r²SCAN single point with Bader charges (12 atoms, 500 k-points): 91 s on 4 vCPUs (AMD EPYC)."]}}